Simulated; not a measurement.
{"formula": "Cs2NpSe2Br2", "space_group": "I4/mmm", "property": "refractive index and optical absorption", "method": {"name": "r²SCAN+rVV10 by independent particles, moved to HSE06's gap, without excitons, local fields, phonons or spin–orbit coupling", "program": "dft", "known_error": "We have no test on magnets, and in our tests on 54 other crystals with direct gaps over 1.2 eV, it missed the refractive index measured below the gap by 3% on average."}, "notes": ["In a magnet one shift for all transitions is crude, and those within an ion's own shell, which colour many such crystals, are missing. With Np, spin–orbit coupling could lower the edge by anything from almost nothing to about 1.2 eV, and no value from this spectrum is corrected for that. If p, d or f levels of Np form a band edge, spin–orbit coupling mixes them, which can brighten a weak or forbidden transition, though not one that parity forbids, and can shrink the spread between polarisations. r²SCAN+rVV10 misplaces the f levels of Np, so the transitions from or to them are unreliable.", "Spin–orbit coupling, which is left out, splits a partly filled f shell, and may change the gap and this spectrum markedly.", "The onsets share the error of HSE06's gap. We have no test on such magnets, and in our tests on four magnetic dioxides of actinides HSE06 missed the measured gap by 0.3 eV on average.", "The remaining notes are on the crystal's structure and ground state.", "A partly filled 5f shell has several states in r²SCAN, and a calculation can end in one that is up to 0.1 eV per atom above the lowest, with another gap and another ranking of the magnetic orders.", "The ground state's moments on neptunium are the spins alone, without the orbital moments that spin–orbit coupling brings. The real moments on neptunium, and their order, may be quite different, or they may vanish.", "r²SCAN puts the filled 5f levels of neptunium too high and the empty ones too low, so the real gap may be much wider than r²SCAN's.", "r²SCAN+rVV10 can choose the wrong magnetic order, or give one to a crystal that really has none."], "caution": "Some of these results are doubtful; see the notes after them.", "structure": {"cell": {"a": 5.493, "c": 18.04}, "sites": [["Cs", "4e", 0, 0, 0.3605], ["Np", "2a", 0, 0, 0], ["Se", "4c", 0, 0.5, 0], ["Br", "4e", 0, 0, 0.1601]], "relaxed_in": "r²SCAN+rVV10", "starting_structure": "a calculated one from the Alexandria database"}, "values": {"refractive_index_at_long_wavelengths": 2.19, "electronic_permittivity": 4.8, "refractive_index_at_589_nm": 2.13, "refractive_index_at_589_nm_by_polarisation": {"across c": 2.21, "along c": 1.99}, "birefringence_at_long_wavelengths": 0.415, "birefringence_at_589_nm": 0.355, "abbe_number": null, "onset_of_direct_absorption_at_1_per_μm_eV": 1.24, "onset_above_band_gap_eV": 0.02, "onset_of_direct_absorption_at_10_per_μm_eV": 2.85, "direct_absorption_at_589_nm_per_μm": 2.8, "efficiency_of_an_ideal_solar_cell_0.5_μm_thick_by_direct_absorption_percent": 31.3}, "ground_state": {"method": "r²SCAN+rVV10", "program": "dft", "energy_above_hull_meV_per_atom": 76, "magnetic_order": "antiferromagnetic"}, "notes_on_the_results": {"notes": ["Every transition is moved up by 0.61 eV, which makes the least direct gap 1.24 eV, as in HSE06. The band gap in HSE06 is 1.22 eV, and without phonons nothing is absorbed between the two.", "The transition across r²SCAN+rVV10's least direct gap is weak: its Kane energy 2|p|²/m is 0.24 eV, as a mean over polarisations (0.36 across c and 0.00 along c). The first transition at that point whose mean Kane energy is 1 eV or more lies 2.57 eV higher.", "Some polarisation reaches 1 per μm at 1.24 eV, and at 2.60 eV all of them do, a spread of 1.36 eV. By axis, it is first reached at 1.24 eV across c and 2.60 eV along c.", "Up to 8 eV, the mean ε₂, smoothed by 0.1 eV, has 7 peaks, of which the lowest in energy and the most prominent are 1.8 at 1.5 eV, 3.2 at 3.9 eV, 3.2 at 5.5 eV and 4.7 at 7.7 eV.", "Light of 589 nm lies above the direct gap, so the index there is the real part of a complex one, which we haven't tested and which can change fast with the wavelength. The mean index rises by 0.1329 from 656 to 486 nm, for an Abbe number of 8.6, which doesn't count, since the crystal absorbs at or near those wavelengths.", "Sunlight (AM1.5G) offers 39.0 mA/cm² above the band gap of 1.22 eV, of which a film 500 nm thick on a mirror, with no reflection at its front, absorbs 36.7. With only the radiative loss of a perfect absorber with that gap, a film's efficiency would be 31.3%.", "The order of its spins splits polarisations that the given structure makes alike, so the spread of the onsets is unsure, and the birefringence may owe something to that order.", "The remaining notes are on the crystal's structure and ground state.", "The ground state's band edges weren't searched for again with spin–orbit coupling, so its gap with that may be too wide."]}, "run_times": {"this_property": ["HSE06 single point with band energies, with its SCF unconverged, 2 runs (28 atoms, 4 k-points, bands at 7 k-points, spin-polarised): 3.6 to 4.5 min each on 32 vCPUs (Intel Xeon).", "PBEsol+U single point, with its SCF unconverged, 2 runs (28 atoms, 4 k-points, spin-polarised): 4.1 to 5.5 min each on 4 vCPUs (Intel Xeon).", "PBEsol+U single point (28 atoms, 4 k-points, spin-polarised): 1.9 min on 16 vCPUs (AMD EPYC).", "PBEsol+U single point (28 atoms, 4 k-points, spin-polarised): 76 s on 4 vCPUs (Intel Xeon).", "PBEsol+U search for the lowest filling of the orbitals (28 atoms, 4 k-points, spin-polarised, light settings): 17 min on 4 vCPUs (Intel Xeon).", "HSE06 single point with band energies (28 atoms, 4 k-points, bands at 7 k-points, spin-polarised): 30 min on 32 vCPUs (Intel Xeon).", "r²SCAN+rVV10 single point with independent-particle optics (28 atoms, 36 k-points, 229 empty bands, k·p interpolation between the k-points, spin-polarised): 89 min on 32 vCPUs (Intel Xeon).", "r²SCAN+rVV10 single point with independent-particle optics (28 atoms, 36 k-points, 1 k-point for the optics, 97 empty bands, spin-polarised): 39 min on 16 vCPUs (Intel Xeon).", "Together these used 81 vCPU-hours."]}}